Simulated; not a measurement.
{"formula": "Cs2LiMnCl6", "space_group": "C2/m", "property": "electric field gradients and quadrupole couplings", "method": {"name": "r²SCAN+U+rVV10 (U = 1.7 eV on Mn)", "program": "dft", "known_error": "In our tests on 74 crystals, none a known magnet or with a U, 83 quadrupole couplings lay typically 10% from the measured ones, but small ones can be far off, and in four salts with nearly degenerate d orbitals Fe's Mössbauer splittings were mostly 1.6 to 3 times too large."}, "notes": ["The gradients are for atoms at rest. Vzz is the tensor's principal value of largest size. A coupling is the size of eQVzz/h, for the isotope's tabulated quadrupole moment Q (Stone, IAEA, INDC(NDS)-0833, 2021). A site's number counts its element's sites in the structure's order.", "The gradients are those of the magnetic state, whose order, uneven filling of the orbitals or slight distortion can give a site a gradient or an asymmetry that the structure's symmetry forbids. Where it makes a site's atoms differ, the largest is given. An NQR line leaves out the hyperfine field of that order, which would split it.", "The remaining notes are on the crystal's structure and ground state.", "In our tests on five chlorides and bromides, the gap in r²SCAN with a U was up to 1.5 eV too narrow.", "r²SCAN+U+rVV10 can choose the wrong magnetic order, or give one to a crystal that really has none."], "caution": "The crystal's structure or ground state is in some doubt; see the notes after the results.", "structure": {"cell": {"a": 12.533, "b": 7.021, "c": 6.028, "beta": 90.7}, "sites": [["Cs", "4i", 0.3278, 0, 0.753], ["Li", "2a", 0, 0, 0], ["Mn", "2c", 0, 0, 0.5], ["Cl", "4i", 0.1634, 0, 0.2458], ["Cl", "8j", 0.0749, 0.2341, 0.7261]], "relaxed_in": "r²SCAN+U+rVV10 (U = 1.7 eV on Mn)", "starting_structure": "a calculated one, made by putting other elements into a structure from the Materials Project or the Crystallography Open Database and relaxing it with the learned potential PET-OMat"}, "values": {"sites": {"Cs": {"Vzz_1e21_V_per_m2": 4.09, "asymmetry": 0.62, "isotope": "133Cs", "quadrupole_coupling_size_MHz": 0.339, "highest_NQR_line_MHz": 0.07}, "Li": {"Vzz_1e21_V_per_m2": -0.071, "asymmetry": 0.58, "isotope": "7Li", "quadrupole_coupling_size_MHz": 0.068, "highest_NQR_line_MHz": 0.036}, "Mn": {"Vzz_1e21_V_per_m2": -4.77, "asymmetry": 0.02, "isotope": "55Mn", "quadrupole_coupling_size_MHz": 38.0, "highest_NQR_line_MHz": 11.4}, "Cl1": {"Vzz_1e21_V_per_m2": 5.5, "asymmetry": 0.46, "Vzz_axis": "towards a neighbouring Mn", "isotope": "35Cl", "quadrupole_coupling_size_MHz": 10.9, "highest_NQR_line_MHz": 5.62}, "Cl2": {"Vzz_1e21_V_per_m2": 14.6, "asymmetry": 0.19, "Vzz_axis": "towards a neighbouring Mn", "isotope": "35Cl", "quadrupole_coupling_size_MHz": 28.8, "highest_NQR_line_MHz": 14.5}}}, "ground_state": {"method": "r²SCAN+U+rVV10", "program": "dft", "energy_above_hull_meV_per_atom": 0, "magnetic_order": "ferromagnetic", "kind_of_order_is_decided_in_this_method": false}, "notes_on_the_results": {"notes": ["By Löwdin's projections, Cl1's p orbital along the axis of Vzz holds 1.82 electrons, and the two across it 1.88 each on average; Cl2's p orbital along the axis of Vzz holds 1.68 electrons, and the two across it 1.89 each on average. These counts move charge from anions to cations, so they compare only between sites with like neighbours, and to about 0.03 electron. In our tests such counts followed large changes of a gradient, but not always those of about 10%.", "The remaining notes are on the crystal's structure and ground state.", "The crystal's relaxation began in space group P-3m1 with 10 atoms in the primitive cell, and didn't keep that symmetry.", "The magnetic order is undecided, since the lowest states are too close to rank with confidence.", "The electrons with a U may settle in several states, and this is the lowest that a search found in this cell."]}, "run_times": {"this_property": ["r²SCAN+U+rVV10 single point with electric field gradients (10 atoms, 162 k-points, spin-polarised): 53 s on 16 vCPUs (Intel Xeon).", "r²SCAN+U+rVV10 single point (10 atoms, 162 k-points, spin-polarised): 16 s on 16 vCPUs (AMD EPYC).", "Together these used 18 vCPU-minutes."]}}